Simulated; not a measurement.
{"formula": "Mg2Pb", "space_group": "Fm-3m", "property": "sound speeds, the Debye temperature, and rough estimates of the thermal conductivity", "method": {"name": "Christoffel's equation for sound, starting from the crystal as relaxed in r²SCAN+D3", "program": "dft", "run_in": "r²SCAN+D3", "by_quantity": ["Debye temperature, longitudinal speed of sound, transverse speed of sound: r²SCAN+D3, from the elastic constants"], "in_general": "The elastic constants, from strained cells in the ground state's own method, give the speeds and the Debye temperature. Cahill's model gives the conductivity of a glass, and Slack's formula a rough one for the crystal, with no scattering calculated and the anharmonicity guessed from Poisson's ratio. In our test on 51 measured crystals, with r²SCAN's elastic constants, Slack's was typically off by a factor of 2.6, either way. The ground state's own program gives the stresses. Our own scripts fit the elastic constants to them, and apply the published formulas."}, "values": {"longitudinal_sound_speed_of_a_polycrystal_in_km/s": 4.07, "shear_sound_speed_of_a_polycrystal_in_km/s": 2.51, "Debye_mean_of_the_sound_speeds_in_km/s": 2.77, "highest_sound_speed_in_any_direction_in_km/s": 4.19, "lowest_sound_speed_in_any_direction_in_km/s": 2.32, "acoustic_impedance_of_a_polycrystal_in_MRayl": 22.2, "Debye_temperature_from_the_elastic_constants_in_K": 278, "least_lattice_thermal_conductivity_at_300_K_by_Cahill's_model_in_W/(m_K)": 0.55, "lattice_thermal_conductivity_at_300_K_by_Slack's_formula_in_W/(m_K)": 18.3}, "structure": {"cell": {"a": 6.781}, "sites": [["Mg", "8c", 0.25, 0.25, 0.25], ["Pb", "4a", 0, 0, 0]], "relaxed_in": "r²SCAN+D3", "starting_structure": "a measured one from the Crystallography Open Database"}, "notes_on_the_results": {"notes": ["Sound, from the elastic constants by the DFT code's r²SCAN+D3: in a polycrystal 4.07 km/s lengthwise and 2.51 in shear, from a bulk modulus of 44.3 GPa, a shear modulus of 34.4 GPa and a density of 5.45 g/cm³. Its acoustic impedance is 22.2 MRayl.", "The three waves' speeds in km/s are 3.91, 2.66 and 2.66 along a. Over all directions they range from 2.32 to 4.19.", "Debye temperature: 278 K, from a mean speed of 2.77 km/s, which is over the single crystal's directions and weights the slowest waves most.", "Cahill's model gives 0.55 W/(m K) at 300 K for the conductivity that its lattice would have as a glass, which is roughly the least that it could have.", "Slack's formula gives 18 W/(m K) at 300 K, for 3 atoms in the primitive cell and a Grüneisen parameter of 1.25, which is only guessed from Poisson's ratio, 0.19. No scattering of phonons was calculated."]}, "run_times": {"this_calculation": ["r²SCAN+D3 relaxation in a fixed cell for the elastic constants, 2 runs (3 atoms, 16×16×16 k-mesh, 3 steps): 20 s each on 16 vCPUs (Intel Xeon)."]}}